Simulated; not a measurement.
{"formula": "TlCa3I8", "space_group": "R-3m", "property": "optical response and colour of a metal", "method": {"name": "r²SCAN+rVV10", "program": "dft", "known_error": "In our tests on 21 metals, its reflectance near 633 nm missed the measured one by 4 percentage points in the median, but by 19 to 28 in copper, TiN and AuAl₂, and in an earlier test by 38 in VN."}, "notes": ["The spectrum is that of independent particles, without local fields or spin–orbit coupling. The free electrons' damping isn't calculated, but taken as 0.1 eV. The transitions between bands are smeared by 0.1 eV, and their lifetimes, which would smooth peaks and dips, are left out.", "A reflectance is a flat surface's at normal incidence, and the colour is that of its mirror reflection in daylight. They and ε are means over polarisations. The film is free-standing and has that mean ε, and the sunlight is AM1.5G. The sphere is far smaller than the wavelength, and a value for a range is a mean over photon energy. The dip is the lowest clear local minimum from 390 to 750 nm, and its place is only rough.", "Local fields would change ε most for light polarised perpendicular to its layers.", "The lowest plasmon is taken as the first energy at which ε₁ rises through zero with an ε₂ under 2, or under 5 if that zero is sharp. The strongest peak of energy loss can lie far higher."], "caution": "The crystal's structure or ground state is in some doubt; see the notes after the results.", "structure": {"cell": {"a": 8.947, "c": 20.956}, "sites": [["Tl", "3a", 0, 0, 0], ["Ca", "9e", 0.5, 0, 0], ["I", "6c", 0, 0, 0.2486], ["I", "18h", 0.163, 0.837, 0.5807]], "relaxed_in": "r²SCAN+rVV10", "starting_structure": "a calculated one from the Alexandria database"}, "values": {"unscreened_plasma_energy_of_free_electrons_eV": 1.24, "least_unscreened_plasma_energy_over_polarisations_eV": 0.93, "polarisation_of_plasmon_and_onset": "across c", "lowest_plasmon_eV": 0.6, "interband_onset_eV": 1.29, "width_of_clear_window_above_plasmon_eV": 0.69, "reflectance_percent": {"450 nm": 13, "550 nm": 11, "633 nm": 11, "650 nm": 12}, "permittivity_at_633_nm": {"ε1": 3.0, "ε2": 1.7}, "dip_in_reflectance": {"wavelength_nm": 600, "reflectance_percent": 9}, "interband_ε2": {"0.5 eV": 0.0, "0.75 eV": 0.0, "1 eV": 0.08, "1.25 eV": 0.71, "1.5 eV": 1.5, "2 eV": 1.4, "3 eV": 0.97, "5 eV": 3.3}, "colour_CIELAB": {"L*": 39, "a*": 0, "b*": -6, "C*": 6}, "sunlight_absorbed_by_an_opaque_piece_percent": 87, "daylight_through_a_10_nm_film_percent": 90, "width_of_hyperbolic_range_eV": 0.08, "absorption_of_a_small_sphere_in_water_um2_per_um3": {"400 to 700 nm": 4.2, "700 to 1350 nm": 2.7}, "mean_interband_ε2_from_800_to_2500_nm": 0.41}, "ground_state": {"method": "r²SCAN+rVV10", "program": "dft", "energy_above_hull_meV_per_atom": 38, "magnetic_order": "none"}, "notes_on_the_results": {"notes": ["The free electrons' plasma energy is 1.24 eV (1.4 across c and 0.9 along c). The plasmon is given for light polarised across c, where the crystal conducts best. With the transitions between bands, the lowest plasmon lies at 0.60 eV, where that polarisation's ε₁ rises through zero and ε₂, with the free electrons' part, is 0.84. By axis, the lowest plasmons are: 0.60 eV across c and 0.41 eV along c.", "Up to 8 eV, the mean ε₂ of the transitions between bands has local peaks of 2.3 at 1.7 eV, 1.0 at 3.0 eV, 7.2 at 5.7 eV and 6.7 at 6.5 eV. For light polarised across c, the ε₂ of the transitions between bands first reaches 1 at 1.29 eV. It stays under 1 from the plasmon up to 1.29 eV, which is a clear window of 0.69 eV.", "At 633 nm, depending on the polarisation, it reflects 12% across c and 9% along c, a contrast of 4 points by the unrounded values.", "Between 0.5 and 5 eV, a small sphere of it in water absorbs with its most prominent peak at 1.92 eV, where its cross-section for each volume is 7.9 μm² per μm³ and ε is 3.4 + 2.4i for the polarisation that absorbs most. By 5 eV that cross-section has risen further, to 10. The sphere's plasmon needs ε₁ near −3.5 and a small ε₂.", "From 0.46 eV to 0.54 eV the crystal is hyperbolic: ε₁ is negative for one polarisation and positive for another, and in both larger in size than ε₂. The loss matters least at 0.48 eV, where ε is −2.8 + 1.6i across c and 1.3 + 0.75i along c. Its lower end is set by the positive ε₁, and just beyond it ε is 0.80 + 0.91i along c. Its upper end is set by the negative ε₁, and just beyond it ε is −0.98 + 1.1i across c.", "The remaining notes are on the crystal's structure and ground state.", "The crystal's relaxation began in space group C2/m with 12 atoms in the primitive cell, and ended within 0.03 Å of the higher symmetry of space group R-3m.", "The ground state's Fermi level lies about 0.2 eV below a gap of about 3.1 eV, with 1 hole between them for every 12 atoms.", "In our runs, under 1% of the halogen-rich crystals that began from a measured structure were metals without moments. So the real crystal may distort, split its valences or take moments, and have a gap, though HSE06 seldom opened one in such a metal's own structure."]}, "run_times": {"this_property": ["r²SCAN+rVV10 single point with independent-particle optics (12 atoms, 5×5×5 k-mesh, 231 bands, k·p interpolation between the k-points): 96 s on 16 vCPUs (Intel Xeon)."]}}